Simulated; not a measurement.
{"subject": "A step of wet etching: the Si–N bond of Si(NH₂)(OH)₂–NH₂, attacked in water by H₃O⁺ (hydrolysis), with 3 further water molecules", "context": "The cluster is a free molecule that stands for one site of silicon nitride, with no lattice to hold it. The etchant is met in acid baths. Clusters and etchants are crossed systematically, so this needn't be a workable etch, and one step's rate isn't a film's etch rate.", "cluster_smiles": "N[Si:1](O)(O)[NH2:2]", "etchant_smiles": "[OH3+:3]", "numbered_atoms": "1 is the centre, 2 leaves it, and 3 or an atom like it attacks. Protons on N, O, S and halogens are free to move, so the names are of the starting forms.", "total_charge": 1, "method": {"search": "A learned potential (OrbMol-v2), with a correction for the solvent that we fitted to DFT, searched at random for the complexes, intermediates and saddles, with protons passing directly or by way of the other molecules. It kept only paths on which the named etchant breaks the named bond, though a water may bind the centre too, and which leave the cluster's other bonds whole. So an attack by another of the molecules, on another bond or on a capping group may be faster. Most of that search ran on a quicker network that we taught to copy the potential, which then refined the lowest. All structures are closed shells, so no path by way of radicals, or of the solid's own electrons and holes, was searched.", "structures_and_vibrations": "B3LYP-D4 in PySCF, in a C-PCM continuum of water with SMD's radii (but at least 2 Å for metals), then converged the lowest candidates, followed each saddle downhill to both its ends by relaxations in short steps, and gave the vibrations, by differences of its forces. Its basis is def2-SVP on H to F, and def2-TZVP on heavier atoms without the main groups' f functions, with diffuse functions on N, chalcogens and halogens. Every structure, vibration and energy here is from DFT or beyond. ", "energies": "Final energies are single points by PySCF, in the def2-TZVPD basis with density fitting, in SMD's continuum of water at 25 °C, with SMD18's radii for Br and I and at least 2 Å for each metal. Elements past Kr have def2's scalar-relativistic core potentials, and there is no other relativity, no spin–orbit coupling and no counterpoise correction. The second continuum is C-PCM, with 1.2 times the van der Waals radii (1.32 Å for H, and at least 2.4 Å for metals) and no surface tensions. The values in a vacuum are on the same structures. There most ions with two or more negative charges don't bind their last electrons, which only the basis holds in. CCSD(T) is a composite estimate of its basis limit in a vacuum, with ωB97M-V's solvation energy added: Hartree–Fock in quadruple zeta, MP2's correlation extrapolated from triple and quadruple zeta (both by PySCF), and Psi4's DLPNO-CCSD(T) less its local MP2 in triple zeta, with its normal cut-offs, but for a tight one on pairs and looser ones on triples. The bases are jun-cc-pV(n+d)Z for H, B to F and Al to Cl, cc-pwCVnZ for the d block, and aug-cc-pwCVnZ less its highest diffuse shell for the heavier p block, with core potentials from Cu on. The d block's outer cores and the heavier p block's d shells are correlated, and other cores are frozen. On 14 small reactions of ours, the local approximation was 0.014 eV (0.6% of their mean size) from canonical CCSD(T) on average, and at most 0.04 eV (3%), and bound every complex a little too weakly.", "charges_and_bond_orders": "Charges, Wiberg's bond orders (both in intrinsic atomic orbitals) and frontier levels are ωB97M-V's in SMD. Atoms are numbered by their lines in that point's own structure, and angles are in degrees.", "free_energies": "A free energy adds to each method's energy the zero-point and thermal terms of a rigid rotor and harmonic oscillator, with Grimme's free-rotor entropy for soft modes, at 1 mol/L. Each state is the lowest arrangement that was found for it, with no symmetry number or entropy of conformers, so values are for one bond. Changes of conformer and of hydrogen bonds, the moves of protons away from an intermediate's centre or within the reactants' and products' complexes, and a metal's uptake of water are all taken to be fast.", "barriers_and_rates": "The barrier is the largest rise in free energy along the path, from the separate reactants, their complex, or any intermediate that is reached before that rise's top. B3LYP-D4, with estimated thermal terms, judges which minima off the path are so reached. But where such a minimum seemed deep enough to raise the barrier, and its way in lay within about 30 kJ/mol of that top, ωB97M-V at 25 °C settles it for all methods. Every method's barrier is along the path that is lowest by ωB97M-V, which needn't be its own lowest. Rates are Eyring's, with no tunnelling or recrossing. The continuum is that of pure water at 25 °C at every temperature, which is a rough stand-in for a hot or concentrated bath, and its own entropy is counted in the energy. Bringing molecules together costs a gas's entropy here, so a barrier from the separate reactants probably grows too fast with temperature, by roughly 15 kJ/mol in 100 K, and these rates give no reliable activation energy."}, "known_errors": "These calculations missed their check against measurements, in every method. On 31 measured rates of molecules in water, ωB97M-V's barriers are 13 kJ/mol (17%) off on average, which is over a hundredfold in rate. It orders 49 of 53 clearly different pairs of molecules' rates rightly, but its differences are about as far off as the measured ones are large. Against 19 etch rates of Si, Ge and their compounds, each taken as one site's barrier, it's 27 kJ/mol (30%) off, and orders only 16 of 21 clear pairs rightly, so it doesn't predict selectivities. Its 22 activation energies are 30 kJ/mol (51%) too low on average. No molecule tested an oxidation, fluoride's attack on Si, or any bond of Si or Ge but Si–O, and nothing tested HfO₂, ZrO₂, a low-k film or any III–V compound but AlN. For Si–N bonds, ωB97M-V's barriers are 38 kJ/mol (40%) too low on average against six etch rates of silicon nitride, and they wrongly make it faster than silica in dilute HF. Water's own path also runs in such a bath, so a barrier above water's doesn't mean that this etchant slows the step. In our own tests, three new searches in place of the one, with an earlier and less thorough way of following them up, moved 102 barriers by 4 kJ/mol (6%) on average, 13 of them by over 10, and by at most 26. Converging and vibrating the structures again in a triple-zeta basis on every atom moved 21 smaller cases' barriers by 1.2 kJ/mol (1.4%) on average, and by at most 4. The forces leave out the grid's response. Adding it, on a finer grid, moved 34 structures' free energies by 0.3 kJ/mol on average (0.4% of a typical barrier), and by at most 3.", "separate_reactants": {"about": "The zero of every level is the cluster alone at 1 mol/L, and the etchant together with its waters at 1 mol/L, each in the continuum.", "cluster": {"centre": "Si2", "centre's_charge": 1.85, "centre's_neighbours": [{"atoms": "Si2–N3", "group": "NH₂, which leaves", "length_ang": 1.702, "bond_order": 0.83, "charge": -1.07, "hydrogen_bonds_accepted": 0}, {"atoms": "Si2–N1", "group": "NH₂", "length_ang": 1.699, "bond_order": 0.83, "charge": -1.06, "hydrogen_bonds_accepted": 0, "angle_from_the_leaving_atom": 107}, {"atoms": "Si2–O4", "group": "OH", "length_ang": 1.661, "bond_order": 0.71, "charge": -0.93, "hydrogen_bonds_accepted": 0, "angle_from_the_leaving_atom": 106}, {"atoms": "Si2–O5", "group": "OH", "length_ang": 1.656, "bond_order": 0.71, "charge": -0.93, "hydrogen_bonds_accepted": 0, "angle_from_the_leaving_atom": 119}], "highest_filled_eV": -9.861, "lowest_empty_eV": 0.706}, "etchant_with_its_waters": {"molecules": "H₃O⁺ + 3 H₂O", "highest_filled_eV": -12.24, "imaginary_modes_counted_as_real_per_cm": ["30i"]}}, "mechanism": "associative: the centre takes a new group, and the bond breaks afterwards", "lowest_path_found": [{"point": "the reactants' complex", "molecules": "SiH₇N₂O₂⁺ + 4 H₂O", "free_energy_at_25_C_kJ_per_mol": {"ωB97M-V": -18.3, "PBE0-D3(BJ)": -24.3, "r²SCAN-D4": -24.3, "LC-ωPBE-D3(BJ)": -16.7, "CCSD(T)": -18.8, "ωB97M-V in C-PCM": -26.8}, "energy_without_thermal_terms_by_ωB97M-V_kJ_per_mol": -92.1, "centre": "Si2", "centre's_charge": 1.89, "centre's_neighbours": [{"atoms": "Si2–N5", "group": "NH₂, which leaves", "length_ang": 1.676, "bond_order": 0.88, "charge": -1.06, "hydrogen_bonds_accepted": 0}, {"atoms": "Si2–N1", "group": "NH₃", "length_ang": 1.854, "bond_order": 0.51, "charge": -0.81, "hydrogen_bonds_accepted": 0, "angle_from_the_leaving_atom": 111}, {"atoms": "Si2–O3", "group": "OH", "length_ang": 1.614, "bond_order": 0.82, "charge": -0.94, "hydrogen_bonds_accepted": 0, "angle_from_the_leaving_atom": 110}, {"atoms": "Si2–O4", "group": "OH", "length_ang": 1.617, "bond_order": 0.81, "charge": -0.93, "hydrogen_bonds_accepted": 0, "angle_from_the_leaving_atom": 110}]}, {"point": "saddle 1", "what": "Between the two ends of its descents, Si2–O8 forms.", "unstable_mode_per_cm": "47i", "that_mode_mostly_changes": ["Si2–O8"], "free_energy_at_25_C_kJ_per_mol": {"ωB97M-V": 0.6, "PBE0-D3(BJ)": 0.0, "r²SCAN-D4": -3.4, "LC-ωPBE-D3(BJ)": 4.0, "CCSD(T)": 2.0, "ωB97M-V in C-PCM": -6.7}, "energy_without_thermal_terms_by_ωB97M-V_kJ_per_mol": -71.3, "centre": "Si2", "centre's_charge": 1.88, "centre's_neighbours": [{"atoms": "Si2–N5", "group": "NH₃, which leaves", "length_ang": 1.845, "bond_order": 0.54, "charge": -0.79, "hydrogen_bonds_accepted": 0}, {"atoms": "Si2–N1", "group": "NH₂", "length_ang": 1.708, "bond_order": 0.81, "charge": -1.03, "hydrogen_bonds_accepted": 1, "angle_from_the_leaving_atom": 102}, {"atoms": "Si2–O3", "group": "OH", "length_ang": 1.614, "bond_order": 0.82, "charge": -0.93, "hydrogen_bonds_accepted": 0, "angle_from_the_leaving_atom": 103}, {"atoms": "Si2–O4", "group": "OH", "length_ang": 1.619, "bond_order": 0.81, "charge": -0.92, "hydrogen_bonds_accepted": 0, "angle_from_the_leaving_atom": 100}, {"atoms": "Si2–O8", "group": "OH₂", "length_ang": 3.041, "bond_order": 0.05, "charge": -0.81, "hydrogen_bonds_accepted": 0, "angle_from_the_leaving_atom": 175}]}, {"point": "intermediate 1", "what": "an adduct", "molecules": "SiH₉N₂O₃⁺ + 3 H₂O", "free_energy_at_25_C_kJ_per_mol": {"ωB97M-V": -19.8, "PBE0-D3(BJ)": -21.7, "r²SCAN-D4": -26.1, "LC-ωPBE-D3(BJ)": -21.4, "CCSD(T)": -19.9, "ωB97M-V in C-PCM": -23.0}, "energy_without_thermal_terms_by_ωB97M-V_kJ_per_mol": -98.7, "note": "It's the same molecule as intermediate 5, but for its conformer and any protons away from the centre, with a like group named as the one that leaves. So no saddle need be crossed between them.", "centre": "Si2", "centre's_charge": 1.83, "centre's_neighbours": [{"atoms": "Si2–N5", "group": "NH₃, which leaves", "length_ang": 1.94, "bond_order": 0.45, "charge": -0.77, "hydrogen_bonds_accepted": 0}, {"atoms": "Si2–N1", "group": "NH₂", "length_ang": 1.733, "bond_order": 0.77, "charge": -1.02, "hydrogen_bonds_accepted": 1, "angle_from_the_leaving_atom": 91}, {"atoms": "Si2–O3", "group": "OH", "length_ang": 1.661, "bond_order": 0.72, "charge": -0.91, "hydrogen_bonds_accepted": 0, "angle_from_the_leaving_atom": 88}, {"atoms": "Si2–O4", "group": "OH", "length_ang": 1.662, "bond_order": 0.72, "charge": -0.92, "hydrogen_bonds_accepted": 0, "angle_from_the_leaving_atom": 88}, {"atoms": "Si2–O8", "group": "OH₂", "length_ang": 1.878, "bond_order": 0.43, "charge": -0.72, "hydrogen_bonds_accepted": 0, "angle_from_the_leaving_atom": 177}]}, {"point": "saddle 2", "what": "Between the two ends of its descents, H23 moves from O9 to O6.", "unstable_mode_per_cm": "518i", "that_mode_mostly_changes": ["O9–H23", "O6–H23"], "free_energy_at_25_C_kJ_per_mol": {"ωB97M-V": -7.3, "PBE0-D3(BJ)": -13.0, "r²SCAN-D4": -20.4, "LC-ωPBE-D3(BJ)": -9.0, "CCSD(T)": -4.7, "ωB97M-V in C-PCM": -9.3}, "energy_without_thermal_terms_by_ωB97M-V_kJ_per_mol": -86.1, "note": "By ωB97M-V, with the thermal terms, it lies under a neighbouring minimum, and so is no barrier from that side.", "centre": "Si2", "centre's_charge": 1.82, "centre's_neighbours": [{"atoms": "Si2–N5", "group": "NH₃, which leaves", "length_ang": 1.97, "bond_order": 0.43, "charge": -0.77, "hydrogen_bonds_accepted": 0}, {"atoms": "Si2–N1", "group": "NH₂", "length_ang": 1.743, "bond_order": 0.75, "charge": -1.02, "hydrogen_bonds_accepted": 1, "angle_from_the_leaving_atom": 91}, {"atoms": "Si2–O3", "group": "OH", "length_ang": 1.672, "bond_order": 0.71, "charge": -0.92, "hydrogen_bonds_accepted": 0, "angle_from_the_leaving_atom": 86}, {"atoms": "Si2–O4", "group": "OH", "length_ang": 1.664, "bond_order": 0.73, "charge": -0.93, "hydrogen_bonds_accepted": 0, "angle_from_the_leaving_atom": 86}, {"atoms": "Si2–O9", "group": "OH", "length_ang": 1.828, "bond_order": 0.49, "charge": -0.79, "hydrogen_bonds_accepted": 1, "angle_from_the_leaving_atom": 179}], "other_changing_bonds": [{"atoms": "O6–H23", "length_ang": 1.172, "bond_order": 0.46}, {"atoms": "O9–H23", "length_ang": 1.254, "bond_order": 0.38}]}, {"point": "intermediate 2", "what": "an adduct", "molecules": "SiH₈N₂O₃ + H₃O⁺ + 2 H₂O", "free_energy_at_25_C_kJ_per_mol": {"ωB97M-V": -2.3, "PBE0-D3(BJ)": -7.4, "r²SCAN-D4": -14.5, "LC-ωPBE-D3(BJ)": -3.3, "CCSD(T)": -0.2, "ωB97M-V in C-PCM": -2.5}, "energy_without_thermal_terms_by_ωB97M-V_kJ_per_mol": -87.4, "note": "It's the same molecule as intermediate 4, but for its conformer and any protons away from the centre, with a like group named as the one that leaves. So no saddle need be crossed between them.", "centre": "Si2", "centre's_charge": 1.82, "centre's_neighbours": [{"atoms": "Si2–N5", "group": "NH₃, which leaves", "length_ang": 1.987, "bond_order": 0.41, "charge": -0.77, "hydrogen_bonds_accepted": 0}, {"atoms": "Si2–N1", "group": "NH₂", "length_ang": 1.749, "bond_order": 0.74, "charge": -1.02, "hydrogen_bonds_accepted": 1, "angle_from_the_leaving_atom": 89}, {"atoms": "Si2–O3", "group": "OH", "length_ang": 1.677, "bond_order": 0.71, "charge": -0.92, "hydrogen_bonds_accepted": 0, "angle_from_the_leaving_atom": 85}, {"atoms": "Si2–O4", "group": "OH", "length_ang": 1.666, "bond_order": 0.71, "charge": -0.93, "hydrogen_bonds_accepted": 0, "angle_from_the_leaving_atom": 85}, {"atoms": "Si2–O9", "group": "OH", "length_ang": 1.789, "bond_order": 0.53, "charge": -0.85, "hydrogen_bonds_accepted": 1, "angle_from_the_leaving_atom": 178}]}, {"point": "saddle 3", "what": "Between the two ends of its descents, H17 moves from O6 to O9 and H24 moves from O9 to N1.", "unstable_mode_per_cm": "454i", "that_mode_mostly_changes": ["O9–H17", "O6–H17"], "free_energy_at_25_C_kJ_per_mol": {"ωB97M-V": -3.2, "PBE0-D3(BJ)": -13.6, "r²SCAN-D4": -21.2, "LC-ωPBE-D3(BJ)": -8.7, "CCSD(T)": 1.2, "ωB97M-V in C-PCM": -4.3}, "energy_without_thermal_terms_by_ωB97M-V_kJ_per_mol": -80.7, "note": "By ωB97M-V, with the thermal terms, it lies under a neighbouring minimum, and so is no barrier from that side.", "centre": "Si2", "centre's_charge": 1.83, "centre's_neighbours": [{"atoms": "Si2–N5", "group": "NH₃, which leaves", "length_ang": 2.001, "bond_order": 0.4, "charge": -0.77, "hydrogen_bonds_accepted": 0}, {"atoms": "Si2–N1", "group": "NH₂", "length_ang": 1.762, "bond_order": 0.7, "charge": -0.99, "hydrogen_bonds_accepted": 1, "angle_from_the_leaving_atom": 88}, {"atoms": "Si2–O3", "group": "OH", "length_ang": 1.678, "bond_order": 0.71, "charge": -0.92, "hydrogen_bonds_accepted": 0, "angle_from_the_leaving_atom": 85}, {"atoms": "Si2–O4", "group": "OH", "length_ang": 1.675, "bond_order": 0.7, "charge": -0.92, "hydrogen_bonds_accepted": 0, "angle_from_the_leaving_atom": 84}, {"atoms": "Si2–O8", "group": "OH", "length_ang": 1.751, "bond_order": 0.58, "charge": -0.89, "hydrogen_bonds_accepted": 1, "angle_from_the_leaving_atom": 176}], "other_changing_bonds": [{"atoms": "N1–H24", "length_ang": 1.634, "bond_order": 0.19}, {"atoms": "O6–H17", "length_ang": 1.167, "bond_order": 0.46}, {"atoms": "O9–H17", "length_ang": 1.253, "bond_order": 0.38}, {"atoms": "O9–H24", "length_ang": 1.036, "bond_order": 0.65}]}, {"point": "intermediate 3", "what": "an adduct", "molecules": "SiH₉N₂O₃⁺ + 3 H₂O", "free_energy_at_25_C_kJ_per_mol": {"ωB97M-V": -72.8, "PBE0-D3(BJ)": -73.9, "r²SCAN-D4": -78.9, "LC-ωPBE-D3(BJ)": -73.6, "CCSD(T)": -76.2, "ωB97M-V in C-PCM": -79.6}, "energy_without_thermal_terms_by_ωB97M-V_kJ_per_mol": -160.8, "centre": "Si2", "centre's_charge": 1.85, "centre's_neighbours": [{"atoms": "Si2–N5", "group": "NH₃, which leaves", "length_ang": 1.973, "bond_order": 0.44, "charge": -0.77, "hydrogen_bonds_accepted": 0}, {"atoms": "Si2–N1", "group": "NH₃", "length_ang": 1.93, "bond_order": 0.47, "charge": -0.77, "hydrogen_bonds_accepted": 0, "angle_from_the_leaving_atom": 178}, {"atoms": "Si2–O3", "group": "OH", "length_ang": 1.674, "bond_order": 0.69, "charge": -0.89, "hydrogen_bonds_accepted": 1, "angle_from_the_leaving_atom": 91}, {"atoms": "Si2–O4", "group": "OH", "length_ang": 1.661, "bond_order": 0.72, "charge": -0.92, "hydrogen_bonds_accepted": 0, "angle_from_the_leaving_atom": 92}, {"atoms": "Si2–O7", "group": "OH", "length_ang": 1.643, "bond_order": 0.76, "charge": -0.94, "hydrogen_bonds_accepted": 0, "angle_from_the_leaving_atom": 87}]}, {"point": "saddle 4", "what": "Between the two ends of its descents, Si2–N5 breaks.", "unstable_mode_per_cm": "124i", "that_mode_mostly_changes": ["Si2–N5"], "free_energy_at_25_C_kJ_per_mol": {"ωB97M-V": -43.6, "PBE0-D3(BJ)": -41.0, "r²SCAN-D4": -47.2, "LC-ωPBE-D3(BJ)": -37.6, "CCSD(T)": -43.3, "ωB97M-V in C-PCM": -52.0}, "energy_without_thermal_terms_by_ωB97M-V_kJ_per_mol": -116.7, "centre": "Si2", "centre's_charge": 1.92, "centre's_neighbours": [{"atoms": "Si2–N5", "group": "NH₃, which leaves", "length_ang": 2.828, "bond_order": 0.1, "charge": -0.84, "hydrogen_bonds_accepted": 0}, {"atoms": "Si2–N1", "group": "NH₃", "length_ang": 1.842, "bond_order": 0.53, "charge": -0.8, "hydrogen_bonds_accepted": 0, "angle_from_the_leaving_atom": 174}, {"atoms": "Si2–O3", "group": "OH", "length_ang": 1.626, "bond_order": 0.79, "charge": -0.9, "hydrogen_bonds_accepted": 0, "angle_from_the_leaving_atom": 77}, {"atoms": "Si2–O4", "group": "OH", "length_ang": 1.617, "bond_order": 0.8, "charge": -0.93, "hydrogen_bonds_accepted": 0, "angle_from_the_leaving_atom": 81}, {"atoms": "Si2–O9", "group": "OH", "length_ang": 1.619, "bond_order": 0.79, "charge": -0.93, "hydrogen_bonds_accepted": 0, "angle_from_the_leaving_atom": 81}]}, {"point": "the products' complex", "molecules": "SiH₇NO₄ + NH₄⁺ + 2 H₂O", "free_energy_at_25_C_kJ_per_mol": {"ωB97M-V": -93.6, "PBE0-D3(BJ)": -93.4, "r²SCAN-D4": -100.4, "LC-ωPBE-D3(BJ)": -94.0, "CCSD(T)": -95.4, "ωB97M-V in C-PCM": -101.7}, "energy_without_thermal_terms_by_ωB97M-V_kJ_per_mol": -180.8, "centre": "Si2", "centre's_charge": 1.87, "centre's_neighbours": [{"atoms": "Si2–N5", "group": "NH₄, which leaves", "length_ang": 4.006, "bond_order": 0, "charge": -0.62, "hydrogen_bonds_accepted": 0}, {"atoms": "Si2–N1", "group": "NH₃", "length_ang": 1.98, "bond_order": 0.41, "charge": -0.76, "hydrogen_bonds_accepted": 0}, {"atoms": "Si2–O3", "group": "OH", "length_ang": 1.727, "bond_order": 0.63, "charge": -0.95, "hydrogen_bonds_accepted": 0}, {"atoms": "Si2–O4", "group": "OH", "length_ang": 1.672, "bond_order": 0.7, "charge": -0.93, "hydrogen_bonds_accepted": 0}, {"atoms": "Si2–O7", "group": "OH", "length_ang": 1.688, "bond_order": 0.67, "charge": -0.89, "hydrogen_bonds_accepted": 1}, {"atoms": "Si2–O8", "group": "OH", "length_ang": 1.691, "bond_order": 0.66, "charge": -0.89, "hydrogen_bonds_accepted": 1}]}], "barrier": {"at_25_C_kJ_per_mol": {"ωB97M-V": 29.2, "PBE0-D3(BJ)": 32.9, "r²SCAN-D4": 31.7, "LC-ωPBE-D3(BJ)": 35.9, "CCSD(T)": 32.9, "ωB97M-V in C-PCM": 27.5}, "range_over_the_methods_kJ_per_mol": 8.4, "that_range_as_percent_of_ωB97M-V's_barrier": 29, "by_ωB97M-V_it_runs": "from intermediate 3 to saddle 4", "its_parts_by_ωB97M-V_kJ_per_mol": {"energy_in_a_vacuum": 17.3, "the_continuum": 26.8, "zero_point_energy": -12.2, "thermal_enthalpy": 2.3, "minus_T_times_entropy": -5.0}, "the_same_rise_by_the_structures'_B3LYP-D4_kJ_per_mol": 20.8}, "rates": [{"celsius": 25, "barrier_by_ωB97M-V_kJ_per_mol": 29.2, "log10_of_the_rate_per_second_with_1_mol_per_L_of_etchant": {"ωB97M-V": 7.7, "PBE0-D3(BJ)": 7.0, "r²SCAN-D4": 7.2, "LC-ωPBE-D3(BJ)": 6.5, "CCSD(T)": 7.0, "ωB97M-V in C-PCM": 8.0}}, {"celsius": 80, "barrier_by_ωB97M-V_kJ_per_mol": 28.4, "log10_of_the_rate_per_second_with_1_mol_per_L_of_etchant": {"ωB97M-V": 8.7, "PBE0-D3(BJ)": 8.1, "r²SCAN-D4": 8.3, "LC-ωPBE-D3(BJ)": 7.7, "CCSD(T)": 8.1, "ωB97M-V in C-PCM": 8.9}}, {"celsius": 160, "barrier_by_ωB97M-V_kJ_per_mol": 28.3, "log10_of_the_rate_per_second_with_1_mol_per_L_of_etchant": {"ωB97M-V": 9.5, "PBE0-D3(BJ)": 9.2, "r²SCAN-D4": 9.4, "LC-ωPBE-D3(BJ)": 8.8, "CCSD(T)": 9.0, "ωB97M-V in C-PCM": 9.5}}], "another_path": {"mechanism": "associative: the centre takes a new group, and the bond breaks afterwards", "points": ["the reactants' complex", "saddle 1", "intermediate 1", "saddle 2", "intermediate 2", {"point": "intermediate 4", "what": "an adduct", "molecules": "SiH₈N₂O₃ + H₃O⁺ + 2 H₂O", "free_energy_at_25_C_kJ_per_mol": {"ωB97M-V": -1.7, "PBE0-D3(BJ)": -6.9, "r²SCAN-D4": -13.9, "LC-ωPBE-D3(BJ)": -2.8, "CCSD(T)": 0.2, "ωB97M-V in C-PCM": -2.0}, "energy_without_thermal_terms_by_ωB97M-V_kJ_per_mol": -87.3, "note": "It's the same molecule as intermediate 2, but for its conformer and any protons away from the centre, with a like group named as the one that leaves. So no saddle need be crossed between them.", "centre": "Si2", "centre's_charge": 1.82, "centre's_neighbours": [{"atoms": "Si2–N5", "group": "NH₂, which leaves", "length_ang": 1.75, "bond_order": 0.74, "charge": -1.02, "hydrogen_bonds_accepted": 1}, {"atoms": "Si2–N1", "group": "NH₃", "length_ang": 1.987, "bond_order": 0.41, "charge": -0.77, "hydrogen_bonds_accepted": 0, "angle_from_the_leaving_atom": 89}, {"atoms": "Si2–O3", "group": "OH", "length_ang": 1.666, "bond_order": 0.71, "charge": -0.93, "hydrogen_bonds_accepted": 0, "angle_from_the_leaving_atom": 119}, {"atoms": "Si2–O4", "group": "OH", "length_ang": 1.677, "bond_order": 0.71, "charge": -0.92, "hydrogen_bonds_accepted": 0, "angle_from_the_leaving_atom": 121}, {"atoms": "Si2–O8", "group": "OH", "length_ang": 1.789, "bond_order": 0.53, "charge": -0.85, "hydrogen_bonds_accepted": 1, "angle_from_the_leaving_atom": 93}]}, {"point": "saddle 5", "what": "Between the two ends of its descents, H16 moves from O9 to O6 and H18 moves from O6 to N5.", "unstable_mode_per_cm": "495i", "that_mode_mostly_changes": ["O6–H16", "O9–H16"], "free_energy_at_25_C_kJ_per_mol": {"ωB97M-V": 0.9, "PBE0-D3(BJ)": -9.6, "r²SCAN-D4": -17.0, "LC-ωPBE-D3(BJ)": -4.5, "CCSD(T)": 5.6, "ωB97M-V in C-PCM": -1.2}, "energy_without_thermal_terms_by_ωB97M-V_kJ_per_mol": -74.0, "centre": "Si2", "centre's_charge": 1.83, "centre's_neighbours": [{"atoms": "Si2–N5", "group": "NH₂, which leaves", "length_ang": 1.76, "bond_order": 0.7, "charge": -0.99, "hydrogen_bonds_accepted": 1}, {"atoms": "Si2–N1", "group": "NH₃", "length_ang": 2.036, "bond_order": 0.39, "charge": -0.77, "hydrogen_bonds_accepted": 0, "angle_from_the_leaving_atom": 87}, {"atoms": "Si2–O3", "group": "OH", "length_ang": 1.679, "bond_order": 0.7, "charge": -0.93, "hydrogen_bonds_accepted": 0, "angle_from_the_leaving_atom": 118}, {"atoms": "Si2–O4", "group": "OH", "length_ang": 1.674, "bond_order": 0.72, "charge": -0.91, "hydrogen_bonds_accepted": 0, "angle_from_the_leaving_atom": 123}, {"atoms": "Si2–O8", "group": "OH", "length_ang": 1.742, "bond_order": 0.59, "charge": -0.89, "hydrogen_bonds_accepted": 1, "angle_from_the_leaving_atom": 92}], "other_changing_bonds": [{"atoms": "N5–H18", "length_ang": 1.633, "bond_order": 0.19}, {"atoms": "O6–H16", "length_ang": 1.251, "bond_order": 0.38}, {"atoms": "O6–H18", "length_ang": 1.036, "bond_order": 0.65}, {"atoms": "O9–H16", "length_ang": 1.17, "bond_order": 0.46}]}, "intermediate 3", "saddle 4", "the products' complex"], "barrier_at_25_C_kJ_per_mol": {"ωB97M-V": 29.2, "PBE0-D3(BJ)": 32.9, "r²SCAN-D4": 31.7, "LC-ωPBE-D3(BJ)": 35.9, "CCSD(T)": 32.9, "ωB97M-V in C-PCM": 27.5}}, "a_third_path": {"mechanism": "associative: the centre takes a new group, and the bond breaks afterwards", "points": ["the reactants' complex", {"point": "saddle 6", "what": "Between the two ends of its descents, Si2–O8 forms.", "unstable_mode_per_cm": "98i", "that_mode_mostly_changes": ["Si2–O8"], "free_energy_at_25_C_kJ_per_mol": {"ωB97M-V": 6.7, "PBE0-D3(BJ)": 4.0, "r²SCAN-D4": 0.8, "LC-ωPBE-D3(BJ)": 8.6, "CCSD(T)": 8.4, "ωB97M-V in C-PCM": -1.6}, "energy_without_thermal_terms_by_ωB97M-V_kJ_per_mol": -65.3, "centre": "Si2", "centre's_charge": 1.89, "centre's_neighbours": [{"atoms": "Si2–N5", "group": "NH₂, which leaves", "length_ang": 1.71, "bond_order": 0.79, "charge": -1.03, "hydrogen_bonds_accepted": 1}, {"atoms": "Si2–N1", "group": "NH₃", "length_ang": 1.845, "bond_order": 0.55, "charge": -0.78, "hydrogen_bonds_accepted": 0, "angle_from_the_leaving_atom": 104}, {"atoms": "Si2–O3", "group": "OH", "length_ang": 1.63, "bond_order": 0.78, "charge": -0.91, "hydrogen_bonds_accepted": 0, "angle_from_the_leaving_atom": 117}, {"atoms": "Si2–O4", "group": "OH", "length_ang": 1.605, "bond_order": 0.84, "charge": -0.93, "hydrogen_bonds_accepted": 0, "angle_from_the_leaving_atom": 116}, {"atoms": "Si2–O8", "group": "OH₂", "length_ang": 2.919, "bond_order": 0.06, "charge": -0.8, "hydrogen_bonds_accepted": 0, "angle_from_the_leaving_atom": 79}]}, {"point": "intermediate 5", "what": "an adduct", "molecules": "SiH₉N₂O₃⁺ + 3 H₂O", "free_energy_at_25_C_kJ_per_mol": {"ωB97M-V": -19.3, "PBE0-D3(BJ)": -21.2, "r²SCAN-D4": -25.5, "LC-ωPBE-D3(BJ)": -21.1, "CCSD(T)": -18.8, "ωB97M-V in C-PCM": -22.7}, "energy_without_thermal_terms_by_ωB97M-V_kJ_per_mol": -97.8, "note": "It's the same molecule as intermediate 1, but for its conformer and any protons away from the centre, with a like group named as the one that leaves. So no saddle need be crossed between them.", "centre": "Si2", "centre's_charge": 1.83, "centre's_neighbours": [{"atoms": "Si2–N5", "group": "NH₂, which leaves", "length_ang": 1.731, "bond_order": 0.77, "charge": -1.02, "hydrogen_bonds_accepted": 1}, {"atoms": "Si2–N1", "group": "NH₃", "length_ang": 1.941, "bond_order": 0.45, "charge": -0.77, "hydrogen_bonds_accepted": 0, "angle_from_the_leaving_atom": 92}, {"atoms": "Si2–O3", "group": "OH", "length_ang": 1.665, "bond_order": 0.72, "charge": -0.92, "hydrogen_bonds_accepted": 0, "angle_from_the_leaving_atom": 119}, {"atoms": "Si2–O4", "group": "OH", "length_ang": 1.661, "bond_order": 0.72, "charge": -0.91, "hydrogen_bonds_accepted": 0, "angle_from_the_leaving_atom": 123}, {"atoms": "Si2–O7", "group": "OH₂", "length_ang": 1.88, "bond_order": 0.43, "charge": -0.72, "hydrogen_bonds_accepted": 0, "angle_from_the_leaving_atom": 89}]}, "intermediate 1", "saddle 2", "intermediate 2", "saddle 3", "intermediate 3", "saddle 4", "the products' complex"], "barrier_at_25_C_kJ_per_mol": {"ωB97M-V": 29.2, "PBE0-D3(BJ)": 32.9, "r²SCAN-D4": 31.7, "LC-ωPBE-D3(BJ)": 35.9, "CCSD(T)": 32.9, "ωB97M-V in C-PCM": 27.5}}, "net_reaction": {"about": "That bond's reaction with the neutral reagent, between separate molecules in the continuum with no explicit water, each at 1 mol/L but for water, which is pure. Against eight measured equilibria, ωB97M-V's net reactions are 28 kJ/mol (109%) too favourable for the four in which HF replaces a borate's OH, and 6 (47%) off on average for the rest.", "smiles": "N[Si](N)(O)O + O >> N + N[Si](O)(O)O", "free_energy_at_25_C_kJ_per_mol": {"ωB97M-V": -47.7, "PBE0-D3(BJ)": -45.5, "r²SCAN-D4": -50.4, "LC-ωPBE-D3(BJ)": -44.7, "CCSD(T)": -47.5, "ωB97M-V in C-PCM": -53.0}, "energy_without_thermal_terms_by_ωB97M-V_kJ_per_mol": -37.2}, "other_saddles_or_held_points": {"about": "These are the structures' own B3LYP-D4 energies, with no thermal terms, above the reactants' complex. None is on the paths above.", "list": [{"between": ["intermediate 3", "intermediate 1"], "is_a_saddle": true, "energy_kJ_per_mol": 37.0, "changing_bonds_ang": ["N–H 1.63", "O–H 1.53", "O–H 1.03", "O–H 1.21", "O–H 1.04", "O–H 1.22"]}, {"between": ["the reactants' complex", "an adduct"], "is_a_saddle": true, "energy_kJ_per_mol": 46.5, "changing_bonds_ang": ["Si–O 2.33"]}, {"between": ["intermediate 3", "an adduct"], "is_a_saddle": true, "energy_kJ_per_mol": 54.7, "changing_bonds_ang": ["O–H 1.52", "O–H 1.27", "O–H 1.04", "O–H 1.15", "O–H 1.50", "O–H 1.03"]}]}, "starts_in_the_search": 9711, "series": ["Si–NH₂, with NH₂ or OH on the centre, in which what changes is the number of OH groups on the centre", "Si(NH₂)(OH)₂–NH₂ with each etchant"], "structures_ang": {"the separate cluster": ["N -1.105 -0.636 -1.033", "Si 0.102 0.155 -0.137", "N -0.211 -0.137 1.510", "O 1.692 -0.255 -0.388", "O 0.032 1.710 -0.703", "H -1.386 -1.586 -0.805", "H -1.252 -0.430 -2.019", "H -1.145 -0.020 1.897", "H 0.505 0.013 2.217", "H 1.991 -1.107 -0.038", "H 0.778 2.294 -0.502"], "the reactants' complex": ["N 1.448 1.215 1.202", "Si 1.201 -0.619 1.319", "O 1.675 -1.154 -0.128", "O -0.359 -0.759 1.721", "N 2.155 -1.280 2.527", "O -2.205 0.204 0.040", "O -1.967 -1.404 -2.170", "O 0.532 -0.117 -2.265", "O -0.382 2.069 -0.786", "H 2.412 1.463 0.945", "H 1.252 1.691 2.092", "H 1.269 -0.777 -0.970", "H -1.079 -0.402 1.131", "H 3.142 -1.486 2.394", "H 1.889 -1.259 3.508", "H -3.115 0.306 0.358", "H -2.248 -0.400 -0.741", "H -1.188 1.581 -0.494", "H -2.582 -1.285 -2.913", "H -1.955 -2.361 -2.003", "H 0.264 0.762 -1.915", "H -0.317 -0.608 -2.337", "H 0.820 1.650 0.484", "H -0.663 2.971 -0.998"], "saddle 1": ["N 1.681 -0.184 0.080", "Si 0.433 0.945 -0.213", "O -0.901 0.750 0.674", "O 0.122 1.402 -1.735", "N 1.158 2.504 0.457", "O -1.302 -1.713 1.587", "O 1.260 -1.673 2.495", "O -0.558 -1.757 -1.196", "O -1.901 0.074 -2.926", "H 1.614 -1.044 -0.466", "H 2.642 0.160 0.055", "H -1.123 -0.136 1.077", "H -0.623 0.970 -2.230", "H 0.460 3.259 0.503", "H 1.525 2.392 1.413", "H -2.002 -1.919 2.225", "H -0.440 -1.823 2.063", "H 1.935 2.865 -0.115", "H 1.390 -1.132 3.289", "H 1.490 -1.079 1.737", "H -1.019 -1.922 -0.352", "H -1.202 -1.296 -1.767", "H -2.789 0.432 -2.769", "H -1.850 -0.072 -3.885"], "intermediate 1": ["N -0.742 0.834 -0.736", "Si -0.272 -0.827 -0.581", "O 0.707 -1.582 -1.691", "O -0.885 -1.716 0.682", "N -1.799 -1.410 -1.625", "O 0.617 0.826 2.691", "O 3.121 0.975 -0.763", "O 1.216 -0.342 0.459", "O -1.861 1.509 1.797", "H -0.015 1.543 -0.655", "H -1.394 1.105 -1.470", "H 1.658 -1.605 -1.508", "H -1.842 -2.433 -1.680", "H -1.773 -1.068 -2.592", "H -2.692 -1.103 -1.225", "H -0.362 -1.759 1.495", "H -0.316 1.117 2.511", "H 1.025 0.110 1.353", "H 2.834 1.263 -1.645", "H 0.559 0.205 3.434", "H 3.901 0.420 -0.925", "H 1.955 0.170 0.001", "H -2.061 2.457 1.809", "H -1.581 1.312 0.865"], "saddle 2": ["N -1.188 -0.814 1.121", "Si -0.283 -1.175 -0.323", "O -0.808 -2.267 -1.476", "O 1.259 -0.571 -0.484", "N 0.559 -2.717 0.568", "O -0.529 2.427 -0.252", "O 1.906 2.098 -1.312", "O -0.192 1.584 2.210", "O -1.091 0.245 -1.142", "H -1.252 -1.520 1.853", "H -2.111 -0.406 0.978", "H -1.419 -1.931 -2.146", "H 1.385 0.327 -0.849", "H 1.247 -3.163 -0.047", "H 1.062 -2.453 1.421", "H -0.113 -3.445 0.829", "H 0.395 2.515 -0.614", "H -0.414 2.257 0.737", "H 2.706 2.418 -0.864", "H 2.027 2.328 -2.247", "H -0.516 0.677 1.944", "H -0.815 1.895 2.884", "H -0.854 1.388 -0.686", "H -0.961 0.304 -2.102"], "intermediate 2": ["N -1.527 0.118 1.107", "Si -1.012 0.521 -0.516", "O -1.780 1.712 -1.413", "O 0.065 -0.495 -1.282", "N -2.414 -0.694 -1.227", "O 2.124 0.415 1.266", "O 0.554 -1.371 2.261", "O 2.971 -0.451 -1.065", "O 0.295 1.595 0.066", "H -1.374 0.832 1.818", "H -2.444 -0.300 1.256", "H -1.332 2.570 -1.422", "H 1.020 -0.312 -1.219", "H -2.316 -1.653 -0.879", "H -3.364 -0.387 -0.998", "H 2.605 0.025 0.475", "H 1.616 -0.358 1.711", "H 0.012 2.399 0.528", "H -0.263 -0.977 1.837", "H 0.658 -2.249 1.862", "H 3.361 -1.334 -1.173", "H 3.559 0.151 -1.548", "H 1.351 0.991 0.803", "H -2.364 -0.750 -2.248"], "saddle 3": ["N -0.018 0.934 -1.295", "Si -0.046 -0.815 -1.074", "O 0.158 -1.835 -2.390", "O -0.658 -1.423 0.363", "N -1.965 -0.771 -1.639", "O 0.046 1.025 2.825", "O 2.205 -0.048 1.957", "O 1.601 -0.916 -0.490", "O -1.000 2.073 0.910", "H 0.913 1.343 -1.375", "H -0.602 1.329 -2.033", "H 1.047 -2.211 -2.467", "H -2.378 -1.706 -1.583", "H -2.094 -0.453 -2.605", "H -2.538 -0.164 -1.045", "H 0.014 -1.624 1.029", "H -0.460 1.535 1.905", "H 0.906 0.558 2.506", "H 2.498 -0.814 2.474", "H -0.548 0.333 3.162", "H 2.018 -0.396 1.037", "H 2.289 -0.624 -1.106", "H -0.776 3.017 0.888", "H -0.614 1.651 0.047"], "intermediate 3": ["N -0.760 -0.755 -1.178", "Si -1.011 -0.322 0.687", "O -1.136 1.284 0.234", "O -2.367 -1.280 0.647", "N -1.315 0.137 2.581", "O 1.806 0.372 -2.217", "O 0.444 -0.924 1.153", "O 1.118 2.585 -0.807", "O 2.391 -1.711 -0.550", "H 0.076 -0.327 -1.609", "H -1.566 -0.454 -1.735", "H -1.445 1.934 0.882", "H -2.901 -1.394 1.447", "H -0.590 0.771 2.934", "H -2.217 0.589 2.772", "H 2.097 0.575 -3.118", "H -0.675 -1.766 -1.321", "H -1.274 -0.695 3.180", "H 2.222 -2.543 -1.017", "H 1.701 2.779 -0.057", "H 0.319 2.171 -0.408", "H 1.672 1.242 -1.760", "H 1.109 -1.260 0.497", "H 2.301 -1.007 -1.236"], "saddle 4": ["N 0.698 2.318 0.791", "Si -0.549 0.965 0.710", "O -1.685 1.646 1.654", "O 0.333 -0.249 1.311", "N -2.555 -1.025 0.828", "O 2.599 1.400 -1.118", "O 0.922 -0.608 -2.112", "O 0.576 -2.519 -0.141", "O -0.922 0.902 -0.864", "H 0.325 3.231 0.503", "H 1.097 2.445 1.729", "H -2.458 1.074 1.792", "H 0.372 -1.124 0.848", "H -2.100 -1.681 0.189", "H -2.713 -1.537 1.699", "H 1.490 2.087 0.144", "H 2.128 0.641 -1.530", "H 3.402 1.019 -0.732", "H 0.873 -0.902 -3.034", "H 0.864 -1.419 -1.555", "H 1.305 -3.105 0.118", "H -0.203 -3.094 -0.209", "H -3.479 -0.836 0.430", "H -0.319 0.372 -1.451"], "the products' complex": ["N -0.332 0.461 1.569", "Si -1.483 1.044 0.067", "O -2.533 1.594 -1.190", "O -2.318 1.893 1.241", "N 0.281 -2.472 -0.694", "O 2.608 1.175 -0.200", "O -0.058 1.660 -0.595", "O -1.771 -0.608 -0.158", "O 2.377 -1.356 0.766", "H 0.427 -0.169 1.293", "H -0.877 -0.030 2.284", "H -2.333 1.279 -2.083", "H -3.070 2.394 0.892", "H 1.128 -2.122 -0.178", "H -0.515 -1.818 -0.512", "H 0.477 -2.505 -1.700", "H 0.107 1.260 2.035", "H 3.229 -1.815 0.799", "H -0.188 2.167 -1.410", "H 1.656 1.379 -0.373", "H 3.045 1.253 -1.062", "H -2.464 -0.793 -0.810", "H 2.568 -0.457 0.390", "H 0.038 -3.414 -0.370"], "intermediate 4": ["N 2.389 0.211 1.426", "Si 0.561 -0.455 1.024", "O 1.108 -0.603 -0.543", "O 0.908 -1.673 2.122", "N -0.084 1.087 1.544", "O -2.123 0.070 -1.330", "O -0.464 -1.192 -2.926", "O -1.057 -1.090 0.599", "O -1.078 2.349 -0.750", "H 2.617 1.067 0.911", "H 3.094 -0.483 1.163", "H 0.501 -0.922 -1.235", "H 0.234 -2.364 2.196", "H -0.378 2.627 -1.361", "H 0.487 1.701 2.123", "H -1.748 -0.442 -0.473", "H 2.532 0.411 2.421", "H -1.762 1.025 -1.218", "H -0.739 -2.077 -3.217", "H -0.090 -0.766 -3.715", "H -1.601 -0.348 -2.081", "H -0.605 1.999 0.061", "H -1.031 1.073 1.921", "H -1.673 -1.208 1.338"], "saddle 5": ["N 1.010 -1.104 2.255", "Si 0.565 0.558 1.165", "O -1.019 0.076 1.447", "O 1.323 1.497 2.324", "N 1.424 -0.209 -0.165", "O -0.209 -1.946 -1.366", "O -1.403 1.755 -1.951", "O 0.173 1.941 0.182", "O -2.200 -0.677 -1.890", "H 2.014 -1.254 2.406", "H 0.653 -1.949 1.799", "H -1.675 0.642 1.016", "H 1.643 1.079 3.135", "H 2.217 -0.807 0.065", "H 1.719 0.436 -0.899", "H -1.243 -1.314 -1.675", "H 0.575 -1.077 3.182", "H 0.441 -1.275 -0.917", "H -1.903 0.307 -1.963", "H -0.869 1.949 -2.737", "H 0.231 -2.261 -2.173", "H -0.781 1.844 -1.172", "H -2.576 -0.932 -2.750", "H -0.109 2.721 0.682"], "saddle 6": ["N 2.804 -1.418 0.581", "Si 1.186 -0.537 0.694", "O 1.019 -0.499 2.315", "O 0.259 -1.582 -0.096", "N 1.468 0.962 -0.080", "O -0.262 1.387 -2.312", "O -2.330 -1.651 -0.438", "O -1.196 0.961 1.469", "O -2.549 1.003 -0.941", "H 2.754 -2.364 0.984", "H 3.125 -1.539 -0.390", "H 0.188 -0.090 2.615", "H -0.744 -1.569 -0.185", "H 1.240 1.803 0.450", "H 2.372 1.092 -0.538", "H -1.782 1.194 -1.545", "H 3.559 -0.927 1.079", "H -0.095 0.688 -2.962", "H -2.807 -1.870 0.378", "H -2.571 -0.713 -0.639", "H 0.361 1.196 -1.563", "H -0.962 1.875 1.692", "H -3.286 1.561 -1.230", "H -1.752 1.039 0.660"], "intermediate 5": ["N -1.541 -0.003 -2.302", "Si -0.327 0.324 -0.823", "O 0.325 -1.177 -1.129", "O 0.277 1.612 -1.682", "N -1.640 0.456 0.297", "O 0.772 -1.023 2.561", "O 0.867 0.658 0.589", "O 3.374 1.114 -0.011", "O -1.701 -1.917 1.856", "H -1.026 -0.194 -3.168", "H -2.152 0.797 -2.498", "H 1.046 -1.466 -0.553", "H 0.938 2.175 -1.253", "H -1.498 1.041 1.120", "H -2.583 0.602 -0.058", "H 0.726 -0.606 3.435", "H 3.580 2.063 -0.022", "H -0.115 -1.444 2.418", "H 0.846 0.032 1.393", "H 1.834 0.826 0.357", "H 3.594 0.802 -0.904", "H -2.151 -0.813 -2.145", "H -1.766 -1.151 1.227", "H -1.677 -2.706 1.294"]}, "run_times": ["search by a learned potential (OrbMol-v2) plus a model of solvation (24 atoms): 800 s on 32 vCPUs (AMD EPYC).", "convergence of saddles, with the descents to their ends, by B3LYP-D4 in C-PCM water, in PySCF, 9 runs (24 atoms): 205 to 432 s each on 8 vCPUs (AMD EPYC, Intel Xeon).", "relaxation of the lowest candidates by B3LYP-D4 in C-PCM water, in PySCF, 7 runs (24 atoms): 211 to 274 s each on 8 vCPUs (AMD EPYC, Intel Xeon).", "vibrations by B3LYP-D4 in C-PCM water, in PySCF, 13 runs (24 atoms): 414 to 611 s each on 16 vCPUs (AMD EPYC, Intel Xeon).", "def2-TZVPD single points in PySCF, in four functionals in SMD water, and in ωB97M-V also in C-PCM and a vacuum, 21 runs (3 to 24 atoms): 14 to 664 s each on 4 vCPUs (AMD EPYC, Intel Xeon).", "search by a learned potential (OrbMol-v2) plus a model of solvation, 3 runs (11 to 13 atoms): 59 to 310 s each on 16 vCPUs (AMD EPYC, Intel Xeon).", "relaxation of the lowest candidates by B3LYP-D4 in C-PCM water, in PySCF, 5 runs (3 to 13 atoms): 17 to 113 s each on 4 vCPUs (AMD EPYC, Intel Xeon).", "vibrations by B3LYP-D4 in C-PCM water, in PySCF, 5 runs (3 to 13 atoms): 7 to 155 s each on 4 vCPUs (AMD EPYC, Intel Xeon).", "search by a learned potential (OrbMol-v2) plus a model of solvation, 3 runs (3 to 10 atoms): 10 to 237 s each on 4 vCPUs (AMD EPYC)."]}